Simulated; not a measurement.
{"capacitor": "A film of polar (Pca2₁) HfO₂ (001), 8 cation planes thick, at the polar bulk's lattice, between W(110) electrodes, with 1/2 O added for each outermost cation at the top face", "model": "It's a periodic stack at 0 K, which starts as one domain with abrupt, coherent interfaces, though the search may move their outermost anions. One slab of the electrode joins the film's top to the next image's bottom, which shorts the capacitor. The cell's area is 78.5 Å², each plane has 6 of the film's cations, and the electrodes are strained onto it. Unless a change is named, the film starts stoichiometric, with each face ending in half of a plane of O, one for each outermost cation. Polarisation is counted from the cubic fluorite's, with every O kept between its two planes of cations.", "method": "Plane-wave PAW DFT in VASP 6.6.1 at 520 eV, with 2 irreducible k-points, Gaussian smearing of 0.15 eV and no spin. For each face the learned potential PET-MAD proposed structures, from a basin-hopping search of the registry and the outermost atoms' places, at one orientation of the electrode. Where it found several low ones, they were ranked by three DFT steps each, in a film of 6 cation planes whose middle was held as in the bulk. The whole stack's atoms and its third cell vector were then relaxed in r²SCAN+rVV10, with PET-MAD proposing the steps. Every other method is a single point on that structure. A barrier is the distance from the Fermi level to the film's band edge, extrapolated to its outermost cations along the straight line of the electrostatic potential at its middle's atoms, whose slope is the field. In a polar (001) fluorite that line is fitted with a tail from each face, which falls to 31% a plane, so its field is the one that the middle would have without the faces' distortions. r²SCAN+rVV10's edges are those of a crystal that repeats the film's middle, on a Γ-centred mesh and without spin–orbit coupling. Each other method's edges are those, moved by its difference from r²SCAN+rVV10 in the bulk. r²SCAN+rVV10, PBEsol, LDA and RPBE, whose gaps are too small, are each self-consistent in the whole stack, as is TASK, whose gap is wider. The values with HSE06's edges keep r²SCAN+rVV10's potential and Fermi level in the stack. The polarisation is the Berry phase of the crystal that repeats the middle, and the displacement field adds the electrons' response to the film's field, by PBEsol's optical permittivity. A layer's offset is null where it lacks a fifth or more of the bulk's anions. A contact is a pair within 1.2 times the sum of its covalent radii, and isn't a bond where anions lie between two metals.", "known_errors": "These ideal interfaces miss our marks against measured ones, which are rough, oxidised and full of defects. Our 52 barriers with HSE06's edges are a mean of 0.6 eV (28%) off, counting three that we couldn't calculate as wholly wrong, and their changes between electrodes 0.47 eV (94%), with 71% of signs right. In GaN the Fermi level always came out too near the valence band, by up to 1.2 eV. In our own tests, HSE06 in the whole stack differed from its edges alone by a mean of 0.15 eV, and by up to 0.7 (25%). An electrode twice as thick moved two stacks' barriers by up to 0.07 eV (3%), and Quantum ESPRESSO matched VASP's PBEsol barriers to a mean of 0.01 eV (under 1%). The barriers' changes on switching also miss our mark. Eight are a mean of 0.7 eV (130%) from measured ones, which is worse than guessing no change. SrRuO₃'s screening length on BaTiO₃ is 2.1 and 3.4 times two measured ones. An electrode twice as thick moved two stacks' changes by 0.05 eV (14 and 10%). The four built-in voltages that we checked against measurements were a mean of 1.3 V (about 190%) off, and two had the wrong sign. These energies have no measured values to be checked against. Faces of nearly the same energy can have very different barriers, and the search can miss a lower one. Between HfO₂, Hf₀.₅Zr₀.₅O₂ and ZrO₂ on one electrode, beyond the usual shift between those films, 30% of the barriers differed by over 0.25 eV (14% of their mean), and the worst by 2.5 eV, which can reverse the change on switching. So such a difference may come from the face that was found, and not from the film or electrode.", "numerical_checks": {"polarised_upwards": "The relaxation took 11 DFT points, and left a largest force of 0.030 eV/Å. With the faces' tails fitted, r²SCAN+rVV10's voltage across the film, as the top's barrier less the bottom's, is 0.31 V, where a plain line gives 0.19. A single point with spin ended with no moment over 0.05 µB. A finer k-mesh moves PBEsol's barriers by up to 0.012 eV (0.3% of its gap), and the voltage across the film from 0.294 to 0.301 V (by 2%).", "polarised_downwards": "The relaxation took 13 DFT points, and left a largest force of 0.036 eV/Å. With the faces' tails fitted, r²SCAN+rVV10's voltage across the film, as the top's barrier less the bottom's, is -0.32 V, where a plain line gives -0.14. A single point with spin ended with no moment over 0.05 µB. A finer k-mesh moves PBEsol's barriers by up to 0.021 eV (0.5% of its gap), and the voltage across the film from -0.311 to -0.345 V (by 11%)."}, "the_film's_bulk": {"lattice": "stress-free", "atoms_in_its_cell": 12, "that_cell's_r²SCAN+rVV10_edges_A": [5.221, 5.012, 5.035], "angles_deg": [90.0, 90.0, 90.0], "gaps_eV": {"r²SCAN+rVV10": 4.95, "PBEsol": 4.36, "LDA": 4.28, "RPBE": 4.54, "TASK": 5.82, "HSE06": 6.12}, "the_polar_phase's_r²SCAN+rVV10_polarisation_across_the_film_uC_per_cm2": 54.8, "its_PBEsol_optical_permittivity": 5.0}, "the_electrodes": {"crystal": "bcc W", "face": "W(110)", "r²SCAN+rVV10_bulk_a_b_c_A": [3.153, 3.153, 3.153], "principal_strains_to_fit_the_film_percent": [1.7, -0.1], "atomic_planes": 5, "atoms_in_its_first_plane": {"W": 11}}, "on_switching": {"about": "Each polarity has its own lowest interfaces, so these include any change in their bonding or registry, which a real electrode may not follow. The effective screening length is ε₀ times the barrier's change over the displacement field's, and is negative where that bonding outweighs the imperfect screening.", "the_bottom_electrode": {"electron_barrier_with_the_polarisation_pointing_away_less_towards_it_eV": {"r²SCAN+rVV10": -0.5, "PBEsol": -0.46, "LDA": -0.45, "RPBE": -0.47, "TASK": -0.55, "the_methods_agree_in_sign": "yes", "PBEsol_on_a_finer_k-mesh": -0.47}, "r²SCAN+rVV10_effective_screening_length_A": -0.038}, "the_top_electrode": {"electron_barrier_with_the_polarisation_pointing_away_less_towards_it_eV": {"r²SCAN+rVV10": -0.12, "PBEsol": -0.14, "LDA": -0.14, "RPBE": -0.14, "TASK": -0.09, "the_methods_agree_in_sign": "yes", "PBEsol_on_a_finer_k-mesh": -0.18}, "r²SCAN+rVV10_effective_screening_length_A": -0.009}, "built-in_voltage_as_the_top's_electron_barrier_less_the_bottom's_interpolated_to_no_displacement_field_V": {"r²SCAN+rVV10": 0.0, "PBEsol": -0.01, "LDA": 0.0, "RPBE": -0.01, "TASK": 0.02, "the_methods_agree_in_sign": "too close to tell"}, "mean_of_the_two_electron_barriers_upwards_less_downwards_eV": {"r²SCAN+rVV10": -0.19, "PBEsol": -0.16, "LDA": -0.15, "RPBE": -0.17, "TASK": -0.23, "the_methods_agree_in_sign": "yes"}, "energy_polarised_upwards_less_downwards_J_per_m2": {"r²SCAN+rVV10": -0.04, "PBEsol": -0.06, "LDA": -0.09, "RPBE": 0.03, "the_methods_agree_in_sign": "no", "PBEsol_on_a_finer_k-mesh": -0.05}, "r²SCAN+rVV10_voltage_on_the_top_electrode_that_would_make_both_equally_stable_to_first_order_V": 0.04}, "what_the_change_does": {"about": "These are against the same capacitor with no change. The changed face was searched afresh, so they include any change in its reconstruction or registry, which can outweigh a small change's own effect. The O comes from O₂ at 0 K, with no zero-point energy or correction of the molecule's binding.", "without_the_change": "It stays polar, with 107% of the bulk's polarisation across its middle.", "polarised_upwards": {"outcome": "It stays polar, with 104% of the bulk's polarisation across its middle.", "shift_of_the_top's_electron_barrier_eV": {"r²SCAN+rVV10": -0.22, "PBEsol": -0.2, "LDA": -0.18, "RPBE": -0.2, "TASK": -0.23, "the_methods_agree_in_sign": "yes"}, "energy_of_the_change_eV_for_each_atom_added": {"r²SCAN+rVV10": -4.3, "PBEsol": -4.01, "LDA": -4.51, "RPBE": -3.4, "the_methods_agree_in_sign": "yes", "PBEsol_on_a_finer_k-mesh": -4.0}}, "polarised_downwards": {"outcome": "It stays polar, with 104% of the bulk's polarisation across its middle.", "shift_of_the_top's_electron_barrier_eV": {"r²SCAN+rVV10": 0.14, "PBEsol": 0.11, "LDA": 0.12, "RPBE": 0.12, "TASK": 0.19, "the_methods_agree_in_sign": "yes"}, "energy_of_the_change_eV_for_each_atom_added": {"r²SCAN+rVV10": -4.23, "PBEsol": -3.92, "LDA": -4.36, "RPBE": -3.46, "the_methods_agree_in_sign": "yes", "PBEsol_on_a_finer_k-mesh": -3.91}}}, "polarised_upwards": {"outcome": "It stays polar, with 104% of the bulk's polarisation across its middle.", "between_the_outermost_cation_planes_A": 17.57, "barriers_at_the_bottom_and_top_eV": {"HSE06's edges on r²SCAN+rVV10's line-up": {"for_electrons": [2.26, 2.57], "for_holes": [3.88, 3.57]}, "r²SCAN+rVV10": {"for_electrons": [1.84, 2.15], "for_holes": [3.13, 2.83]}, "PBEsol": {"for_electrons": [1.57, 1.86], "for_holes": [2.82, 2.53]}, "LDA": {"for_electrons": [1.49, 1.78], "for_holes": [2.82, 2.52]}, "RPBE": {"for_electrons": [1.69, 1.99], "for_holes": [2.88, 2.58]}, "TASK": {"for_electrons": [2.3, 2.63], "for_holes": [3.55, 3.22]}, "PBEsol_on_a_finer_k-mesh": {"for_electrons": [1.57, 1.87], "for_holes": [2.82, 2.52]}}, "upward_field_in_the_film_MV_per_cm": {"r²SCAN+rVV10": 1.7, "PBEsol": 1.7, "LDA": 1.7, "RPBE": 1.7, "TASK": 1.9}, "r²SCAN+rVV10_in_the_middle": {"upward_polarisation_of_its_structure_at_no_field_uC_per_cm2": 57.0, "upward_displacement_field_uC_per_cm2": 57.7, "strain_across_the_film_percent": -0.1}, "r²SCAN+rVV10_cation_planes_from_the_bottom": {"height_A": [0.0, 2.49, 5.01, 7.53, 10.05, 12.56, 15.07, 17.57], "cations'_offset_above_their_layer's_anions_A": [null, 0.28, 0.3, 0.3, 0.3, 0.3, 0.3, 0.38], "that_offset_in_the_bulk_A": [0.29, 0.29, 0.29, 0.29, 0.29, 0.29, 0.29, 0.29], "states_at_the_Fermi_level_per_eV_and_cation": [0.11, 0.0057, 0.00029, 2e-05, 3.4e-05, 0.0004, 0.0066, 0.13], "cations'_mean_Bader_charge_e": [2.44, 2.65, 2.65, 2.66, 2.66, 2.66, 2.65, 2.44]}, "r²SCAN+rVV10_interfaces": {"bottom": {"outermost_cations_to_the_electrode's_first_plane_A": 2.79, "that_plane's_buckling_A": 0.24, "outermost_non-metals'_heights_beyond_those_cations_A": {"O": [1.11, 1.18, 1.21, 1.35, 1.35, 1.48]}, "contacts_from_the_film_to_the_electrode": [{"pair": "O–W", "per_nm2": 19.1, "shortest_and_mean_A": [2.06, 2.18]}, {"pair": "Hf–W", "per_nm2": 29.3, "shortest_and_mean_A": [2.93, 3.46]}], "Bader_charge_of_the_electrode's_nearer_half_e_per_nm2": 3.22, "outermost_non-metals'_mean_Bader_charges_e": {"O": -1.26}, "search": "PET-MAD relaxed 192 structures, and DFT tried 4. In J/m² over the chosen one they had 0.00, 0.03, 0.07, 0.11 in r²SCAN+rVV10, roughly, and 0.00, 0.03, 0.05, 0.09 on PET-MAD."}, "top": {"outermost_cations_to_the_electrode's_first_plane_A": 2.68, "that_plane's_buckling_A": 0.44, "outermost_non-metals'_heights_beyond_those_cations_A": {"O": [0.39, 0.44, 0.55, 0.62, 0.63, 0.93, 0.99, 1.21, 1.32]}, "contacts_from_the_film_to_the_electrode": [{"pair": "O–W", "per_nm2": 17.8, "shortest_and_mean_A": [2.06, 2.15]}, {"pair": "Hf–W", "per_nm2": 29.3, "shortest_and_mean_A": [2.88, 3.34]}], "Bader_charge_of_the_electrode's_nearer_half_e_per_nm2": 3.44, "outermost_non-metals'_mean_Bader_charges_e": {"O": -1.25}, "search": "PET-MAD relaxed 192 structures, and DFT tried 4. In J/m² over the chosen one they had 0.00, 0.10, 0.03, 0.17 in r²SCAN+rVV10, roughly, and 0.00, 0.04, 0.06, 0.13 on PET-MAD."}}, "r²SCAN+rVV10_structure": {"formula": "O99Hf48W55", "cell_A": [[5.221, 0.0, 0.0], [0.0, 15.035, 0.0], [0.593, -2.028, 31.866]], "only_these_atoms_are_printed": "those from 0.7 Å inside the outermost cations' planes to 3.7 Å outside", "atoms_x_y_z_A": "W 3.37 13.05 -2.91; W 0.62 14.55 -2.91; W 2.07 6.27 -2.90; W 3.84 10.50 -2.85; W 4.89 4.96 -2.84; W 2.41 3.44 -2.74; W 0.96 11.77 -2.73; W 1.49 9.16 -2.73; W 2.94 0.76 -2.71; W 5.22 2.07 -2.71; W 4.34 7.60 -2.68; O 1.33 4.90 -1.48; O 4.12 3.66 -1.35; O 3.32 9.11 -1.35; O 0.67 13.35 -1.21; O 3.25 14.22 -1.18; O 0.57 8.29 -1.11; Hf 5.01 14.92 -0.06; Hf 2.41 7.60 -0.03; Hf 2.39 12.63 -0.02; Hf 5.03 9.97 -0.01; Hf 2.53 2.51 0.03; Hf 5.07 4.97 0.09; O 0.77 1.58 0.60; O 3.35 5.95 0.68; O 3.35 10.97 0.70; Hf 2.81 15.03 17.47; Hf 0.12 2.58 17.50; Hf 2.73 4.97 17.55; Hf 0.21 12.65 17.59; Hf 0.14 7.57 17.63; Hf 2.83 9.84 17.68; O 2.01 6.80 17.96; O 4.67 5.67 18.01; O 1.12 0.98 18.12; O 3.55 1.76 18.19; O 3.97 11.40 18.20; O 1.35 11.11 18.50; O 4.52 14.34 18.56; O 1.35 3.75 18.77; O 1.84 13.70 18.89; W 0.69 0.25 20.04; W 2.06 7.12 20.05; W 4.78 5.70 20.09; W 1.49 9.74 20.23; W 4.36 8.43 20.23; W 3.22 1.67 20.26; W 4.01 11.15 20.28; W 3.55 13.83 20.30; W 1.23 12.36 20.34; W 2.58 4.32 20.40; W 0.25 2.93 20.48"}}, "polarised_downwards": {"outcome": "It stays polar, with 104% of the bulk's polarisation across its middle.", "between_the_outermost_cation_planes_A": 17.54, "barriers_at_the_bottom_and_top_eV": {"HSE06's edges on r²SCAN+rVV10's line-up": {"for_electrons": [2.76, 2.45], "for_holes": [3.39, 3.7]}, "r²SCAN+rVV10": {"for_electrons": [2.34, 2.02], "for_holes": [2.64, 2.95]}, "PBEsol": {"for_electrons": [2.03, 1.72], "for_holes": [2.37, 2.68]}, "LDA": {"for_electrons": [1.94, 1.64], "for_holes": [2.37, 2.67]}, "RPBE": {"for_electrons": [2.17, 1.85], "for_holes": [2.41, 2.72]}, "TASK": {"for_electrons": [2.85, 2.54], "for_holes": [3.0, 3.31]}, "PBEsol_on_a_finer_k-mesh": {"for_electrons": [2.04, 1.7], "for_holes": [2.35, 2.7]}}, "upward_field_in_the_film_MV_per_cm": {"r²SCAN+rVV10": -1.8, "PBEsol": -1.8, "LDA": -1.7, "RPBE": -1.8, "TASK": -1.7}, "r²SCAN+rVV10_in_the_middle": {"upward_polarisation_of_its_structure_at_no_field_uC_per_cm2": -57.3, "upward_displacement_field_uC_per_cm2": -58.1, "strain_across_the_film_percent": -0.2}, "r²SCAN+rVV10_cation_planes_from_the_bottom": {"height_A": [0.0, 2.48, 4.98, 7.49, 10.0, 12.52, 15.04, 17.54], "cations'_offset_above_their_layer's_anions_A": [null, -0.31, -0.31, -0.3, -0.3, -0.3, -0.29, -0.3], "that_offset_in_the_bulk_A": [-0.29, -0.29, -0.29, -0.29, -0.29, -0.29, -0.29, -0.29], "states_at_the_Fermi_level_per_eV_and_cation": [0.25, 0.0086, 0.00063, 5.1e-05, 1.6e-05, 0.00019, 0.003, 0.07], "cations'_mean_Bader_charge_e": [2.29, 2.65, 2.66, 2.66, 2.66, 2.66, 2.66, 2.58]}, "r²SCAN+rVV10_interfaces": {"bottom": {"outermost_cations_to_the_electrode's_first_plane_A": 2.55, "that_plane's_buckling_A": 0.35, "outermost_non-metals'_heights_beyond_those_cations_A": {"O": [0.29, 0.33, 0.42, 0.46, 0.5, 0.86]}, "contacts_from_the_film_to_the_electrode": [{"pair": "O–W", "per_nm2": 8.9, "shortest_and_mean_A": [2.02, 2.1]}, {"pair": "Hf–W", "per_nm2": 29.3, "shortest_and_mean_A": [2.81, 3.24]}], "Bader_charge_of_the_electrode's_nearer_half_e_per_nm2": -0.11, "outermost_non-metals'_mean_Bader_charges_e": {"O": -1.26}, "search": "PET-MAD relaxed 192 structures, and DFT tried 4. In J/m² over the chosen one they had 0.00, 0.09, 0.09, 0.14 in r²SCAN+rVV10, roughly, and 0.00, 0.10, 0.14, 0.21 on PET-MAD."}, "top": {"outermost_cations_to_the_electrode's_first_plane_A": 3.02, "that_plane's_buckling_A": 0.24, "outermost_non-metals'_heights_beyond_those_cations_A": {"O": [1.13, 1.29, 1.3, 1.32, 1.38, 1.52, 1.6, 1.72, 1.76]}, "contacts_from_the_film_to_the_electrode": [{"pair": "O–W", "per_nm2": 25.5, "shortest_and_mean_A": [1.98, 2.15]}, {"pair": "Hf–W", "per_nm2": 25.5, "shortest_and_mean_A": [2.98, 3.56]}], "Bader_charge_of_the_electrode's_nearer_half_e_per_nm2": 6.58, "outermost_non-metals'_mean_Bader_charges_e": {"O": -1.22}, "search": "PET-MAD relaxed 192 structures, and DFT tried 4. In J/m² over the chosen one they had 0.00, 0.07, 0.17, 0.15 in r²SCAN+rVV10, roughly, and 0.00, 0.09, 0.17, 0.21 on PET-MAD."}}, "r²SCAN+rVV10_structure": {"formula": "O99Hf48W55", "cell_A": [[5.221, 0.0, 0.0], [0.0, 15.035, 0.0], [-0.465, -5.729, 31.957]], "only_these_atoms_are_printed": "those from 0.7 Å inside the outermost cations' planes to 3.7 Å outside", "atoms_x_y_z_A": "W 4.93 1.93 -2.75; W 2.62 0.59 -2.73; W 0.77 11.53 -2.59; W 3.66 10.16 -2.58; W 1.54 6.06 -2.58; W 3.86 7.41 -2.56; W 1.15 8.80 -2.56; W 2.00 3.27 -2.48; W 4.46 4.72 -2.43; W 0.32 14.33 -2.41; W 3.08 12.86 -2.40; O 3.71 8.77 -0.86; O 1.08 8.89 -0.50; O 1.86 3.26 -0.46; O 4.41 4.37 -0.42; O 0.48 14.32 -0.33; O 3.11 13.09 -0.29; Hf 2.41 10.27 -0.06; Hf 5.11 7.39 -0.02; Hf 5.04 12.43 -0.01; Hf 2.51 5.11 0.02; Hf 5.18 2.54 0.03; Hf 2.44 14.98 0.04; O 1.90 14.15 16.92; O 1.85 4.08 16.95; O 4.46 3.42 16.99; Hf 0.20 10.17 17.44; Hf 2.84 12.41 17.50; Hf 2.70 7.50 17.51; Hf 0.14 0.11 17.54; Hf 0.16 5.11 17.61; Hf 2.73 2.37 17.65; O 4.30 11.33 18.67; O 1.70 11.33 18.83; O 3.79 0.79 18.85; O 1.36 6.49 18.87; O 1.15 1.58 18.92; O 0.75 9.04 19.06; O 3.89 5.76 19.14; O 3.28 8.51 19.27; O 0.42 13.98 19.30; W 1.98 9.95 20.44; W 1.65 12.69 20.48; W 0.80 3.09 20.49; W 3.88 14.03 20.49; W 0.31 5.68 20.53; W 3.14 4.30 20.56; W 2.60 7.06 20.58; W 3.61 1.75 20.62; W 4.87 8.59 20.65; W 4.38 11.34 20.67; W 1.19 0.33 20.68"}}, "run_times": ["r²SCAN+rVV10 relaxation of the film's bulk crystal in VASP (12 atoms): 678 s on 32 vCPUs (AMD EPYC).", "r²SCAN+rVV10, PBEsol, LDA, RPBE, TASK band edges of the film's bulk crystal in VASP (12 atoms): 100 s on 32 vCPUs (AMD EPYC).", "HSE06 band edges of the film's bulk crystal in VASP (12 atoms): 1,671 s on 32 vCPUs (AMD EPYC).", "r²SCAN+rVV10 Berry phases and PBEsol optical permittivity of the film's bulk crystal in VASP (12 atoms): 1,045 s on 32 vCPUs (AMD EPYC).", "r²SCAN+rVV10 relaxation of an electrode's bulk crystal in VASP (2 atoms): 181 s on 16 vCPUs (AMD EPYC).", "r²SCAN+rVV10 relaxation and single points of a molecule in VASP (2 atoms): 313 s on 16 vCPUs (AMD EPYC).", "search for an interface's structure with the learned potential PET-MAD, 4 runs (127 to 130 atoms): 651 to 890 s each on 32 vCPUs (AMD EPYC, Intel Xeon).", "first relaxation of a capacitor with the learned potential PET-MAD, 18 runs (163 to 202 atoms): 16 to 66 s each on 8 vCPUs (AMD EPYC, Intel Xeon).", "r²SCAN+rVV10 relaxation of a capacitor in VASP, with steps from PET-MAD, 20 runs (163 to 202 atoms): 1,490 to 6,640 s each on 32 vCPUs (AMD EPYC, Intel Xeon).", "r²SCAN+rVV10 single point of a capacitor in VASP, with Bader charges by critic2, 3 runs (199 to 202 atoms): 1,038 to 2,060 s each on 32 vCPUs (AMD EPYC, Intel Xeon).", "PBEsol, LDA, RPBE single points of a capacitor in VASP, 3 runs (199 to 202 atoms): 1,016 to 2,052 s each on 32 vCPUs (Intel Xeon).", "PBEsol single point of a capacitor in VASP, 3 runs (199 to 202 atoms): 1,084 to 1,862 s each on 32 vCPUs (AMD EPYC, Intel Xeon).", "r²SCAN+rVV10 single point of a capacitor with spin in VASP, 3 runs (199 to 202 atoms): 3,347 to 5,384 s each on 32 vCPUs (AMD EPYC).", "TASK single point of a capacitor in VASP, 3 runs (199 to 202 atoms): 1,234 to 2,728 s each on 32 vCPUs (AMD EPYC).", "r²SCAN+rVV10 band edges and Berry phase of a crystal that repeats the film's middle in VASP, 3 runs (12 atoms): 71 to 88 s each on 32 vCPUs (Intel Xeon)."]}